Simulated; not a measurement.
{"material": "amorphous SiO₂/largely crystalline HfO₂ with an oxide layer of 50% Ac and 50% Tl, at 3.6×10¹⁴ cations/cm²", "family": "thinner and thicker dipole layers between amorphous silica and largely crystalline hafnia", "design": {"dopant": "Ac", "codopant": "Tl", "share": 50, "cations": 4}, "added_cations_1e14_per_cm2": {"Ac": 1.81, "Tl": 1.81}, "method": "Learned potentials made this structure. NEP89 quenched the two films, and PET-MAD relaxed them, and then, with every mass set to 25 u, melted the middle of the stack at 5000 K, held it at 3200 K for 4.5 ps, cooled it to 1400 K in 9 ps and then to 100 K, and relaxed it. r²SCAN at 500 eV (PAW, Γ point, dipole correction) then relaxed it for up to 12 steps, towards 0.12 eV/Å. Atoms tagged 0 stayed where the potentials put them, and those tagged 2 moved as one body. The undoped stacks' and crystalline oxides' values were calculated beforehand in the DFT code, with the same PAW files. A threshold shift is the vacuum step of a blank, which is the same stack with a layer of HfO₂, less this stack's. The blank's layer has as many cations as this one. What HSE06 adds to the blank is taken from a blank with eight. No cell was tested for whether bonds still join the silica to the hafnia.", "check_against_measurements": "At this dose the method failed its check. With La, Al and Y, mean shifts from the blank were 0.165 V off, where predicting no shift gives 0.166, though the three came out in the measured order. From the stack with no layer, which wasn't the check's zero, they were 0.05 V off. The measured values were interpolated or scaled from other doses, and the other elements and quantities are unchecked at this one. No measured shift was compared for Ac. No measured shift was compared for Tl.", "limits": "There is no silicon channel, gate metal or fixed charge, and the layer was put at the interface by hand. The potentials have no explicit long-range electrostatics. PET-MAD's energies favour large dipoles more than r²SCAN's do, so it probably exaggerates differences between layers. The slab's free faces can set its gap. The melt's height is fixed by an assumed volume for each oxide, which the added thickness mostly repeats.", "note": "This is one small glass. Its step scatters from glass to glass by 0.6 to 1.2 V, depending on the layer, so only the mean of many is a prediction. A state's shares are as the DFT code divides it among the atoms, and another division would give other shares.", "zero_of_the_shifts": "The blank only adds HfO₂ to HfO₂, which should shift nothing, yet its vacuum step lies 0.21 ± 0.05 V from that of the stack with no layer, for an unknown cause. So the zero of these shifts is unsure by about that much, and those from the blank were mostly more negative than the measured ones.", "threshold_shift_of_all_cells_V": {"mean": -0.551, "standard_error": 0.073, "cells": 127, "mean_from_the_stack_with_no_layer": -0.332}, "r2SCAN": {"vacuum_step_hafnia_less_silica_eV": -0.8, "slab_gap_eV": 4.333, "highest_filled_state_shares": {"O": 0.73, "Si": 0.01, "Hf": 0.03, "Ac": 0.01, "Tl": 0.23}, "lowest_empty_state_shares": {"O": 0.4, "Si": 0.0, "Hf": 0.6, "Ac": 0.0, "Tl": 0.0}, "threshold_shift_V": -0.513, "largest_force_left_eV_per_angstrom": 0.348, "dopants": {"Ac": {"effective_coordination_number": 6.21, "oxygen_bond_angstrom": 2.579, "share_of_its_oxygens_on_Si": 0.31, "share_of_its_oxygens_on_Hf": 0.77}, "Tl": {"effective_coordination_number": 4.31, "oxygen_bond_angstrom": 2.752, "share_of_its_oxygens_on_Si": 0.67, "share_of_its_oxygens_on_Hf": 0.5}}, "Si_O_Si_bridges": 45, "oxygens_on_one_Si": 6, "O_O_bonds": 0}, "structure_from_the_learned_potentials": {"cell_angstrom": [10.5, 10.5, 28.0], "elements": "O Si O Si O O O Si Si Si Si O O O O O O O Si O O O O O O O O Si Si O O O Si Si Si Si O O O O O Si O Si Si O O Si O O O Si Si Si O O Si O O O O O O O O O O Si Si O O Si O O O O Hf O Hf O Hf O O O O O O O Hf O O O O Hf O Hf Hf Hf Hf Hf O O O O O O O O Hf Hf O O O O O O O O Hf Hf O O Hf O Hf O O Hf O Hf O Hf O O Hf O Hf O Hf Hf O Hf O O Ac O Tl O O Tl O Ac", "tags": "11100011011101111000110011011101001011001111000111100000000100000100000112211211111112122112122122112222121111211122211212222222211211212212112211111111", "positions_angstrom": [[9.389, 3.144, 11.422], [3.421, 1.742, 12.165], [6.646, 2.452, 10.131], [8.991, 2.382, 6.388], [5.299, 9.043, 7.287], [9.316, 6.219, 5.302], [2.98, 1.114, 13.57], [9.146, 1.503, 11.332], [4.609, 7.704, 7.87], [2.338, 4.539, 11.529], [6.429, 2.255, 11.776], [1.703, 9.872, 10.11], [9.418, 9.768, 7.65], [8.531, 8.272, 13.239], [6.952, 5.63, 9.716], [2.976, 5.974, 11.934], [4.371, 5.138, 9.566], [3.86, 3.095, 8.176], [1.38, 1.75, 6.747], [6.755, 5.609, 5.295], [3.197, 3.396, 12.329], [4.93, 7.609, 9.46], [10.026, 8.776, 5.301], [5.055, 3.831, 6.036], [6.315, 3.427, 12.839], [8.83, 1.087, 9.805], [8.08, 2.36, 7.742], [4.308, 6.361, 12.79], [9.865, 4.727, 11.283], [9.277, 5.996, 12.136], [10.437, 7.407, 7.5], [7.761, 1.314, 12.191], [5.292, 5.45, 5.968], [2.692, 6.386, 6.319], [2.502, 0.637, 9.426], [8.342, 5.941, 8.928], [5.499, 6.371, 11.694], [9.574, 5.239, 9.755], [0.071, 2.704, 6.66], [8.96, 0.892, 5.684], [2.106, 4.245, 9.932], [0.41, 9.516, 11.066], [0.812, 4.601, 11.994], [9.822, 7.347, 12.929], [9.948, 10.167, 6.151], [8.339, 5.241, 7.487], [8.464, 3.611, 5.469], [7.499, 1.574, 9.026], [10.236, 7.002, 14.454], [0.494, 8.338, 12.208], [5.019, 1.421, 11.951], [4.161, 2.634, 6.653], [5.199, 0.071, 7.802], [8.218, 5.172, 5.868], [0.951, 0.298, 6.149], [2.693, 2.35, 5.982], [10.4, 7.28, 5.869], [2.547, 5.174, 7.412], [3.906, 0.121, 8.78], [9.978, 8.773, 9.988], [8.208, 7.57, 8.769], [5.4, 6.366, 7.335], [3.919, 6.022, 5.285], [6.625, 0.3, 8.51], [1.715, 1.569, 8.31], [2.712, 1.534, 10.739], [4.995, 1.237, 6.676], [9.597, 8.398, 8.5], [3.162, 4.442, 8.74], [3.12, 7.67, 7.213], [1.366, 6.71, 5.467], [5.484, 6.182, 10.083], [8.303, 2.96, 18.522], [1.796, 9.83, 22.711], [1.797, 6.332, 22.715], [7.814, 0.607, 17.663], [4.051, 4.789, 18.462], [1.794, 2.829, 22.711], [6.458, 9.66, 16.912], [0.243, 6.304, 19.022], [3.878, 1.073, 18.435], [2.794, 6.514, 18.393], [2.894, 2.91, 18.797], [5.2, 6.384, 19.124], [2.897, 9.818, 18.15], [4.201, 4.582, 20.702], [5.009, 8.167, 16.809], [9.45, 4.587, 20.7], [2.946, 8.08, 22.287], [5.394, 9.774, 19.015], [10.259, 9.791, 19.043], [9.454, 8.079, 20.702], [4.423, 5.295, 14.032], [2.943, 1.08, 22.284], [6.722, 1.082, 20.898], [1.249, 6.262, 17.069], [0.36, 9.83, 21.182], [5.611, 6.331, 21.186], [4.064, 8.152, 18.663], [9.355, 7.888, 18.588], [9.447, 1.086, 20.699], [1.476, 4.582, 20.897], [9.487, 9.834, 22.65], [9.485, 2.834, 22.651], [8.048, 8.51, 17.23], [9.489, 6.331, 22.657], [5.286, 0.927, 16.939], [10.482, 7.855, 16.904], [9.012, 8.564, 15.267], [9.31, 4.677, 18.653], [6.726, 4.583, 20.896], [4.964, 5.114, 16.703], [2.519, 4.572, 16.707], [8.189, 6.219, 18.553], [4.197, 1.081, 20.701], [7.048, 6.331, 22.714], [4.238, 9.832, 22.659], [10.32, 0.425, 11.723], [6.733, 2.334, 17.522], [8.192, 1.082, 22.283], [2.455, 7.341, 15.822], [4.238, 6.329, 22.655], [8.197, 8.081, 22.286], [1.481, 8.081, 20.895], [2.943, 4.579, 22.285], [7.044, 2.833, 22.712], [6.728, 8.08, 20.897], [5.607, 2.833, 21.185], [7.047, 9.83, 22.712], [9.581, 1.111, 18.528], [10.187, 10.004, 14.991], [5.609, 9.83, 21.186], [0.232, 2.841, 19.09], [0.279, 1.335, 16.971], [0.358, 2.832, 21.182], [7.089, 9.507, 15.104], [8.195, 4.582, 22.285], [1.472, 1.081, 20.895], [1.451, 2.964, 17.395], [0.36, 6.332, 21.186], [5.383, 2.904, 18.892], [4.268, 6.701, 15.591], [4.203, 8.087, 20.704], [4.234, 2.831, 22.654], [1.814, 10.128, 15.626], [10.499, 4.571, 17.008], [8.424, 3.908, 14.246], [4.367, 7.679, 13.735], [2.865, 1.682, 16.58], [6.362, 9.241, 12.568], [6.704, 3.08, 15.767], [4.55, 3.069, 14.843]]}, "structure_after_r2SCAN": {"cell_angstrom": [10.5, 10.5, 28.0], "elements": "O Si O Si O O O Si Si Si Si O O O O O O O Si O O O O O O O O Si Si O O O Si Si Si Si O O O O O Si O Si Si O O Si O O O Si Si Si O O Si O O O O O O O O O O Si Si O O Si O O O O Hf O Hf O Hf O O O O O O O Hf O O O O Hf O Hf Hf Hf Hf Hf O O O O O O O O Hf Hf O O O O O O O O Hf Hf O O Hf O Hf O O Hf O Hf O Hf O O Hf O Hf O Hf Hf O Hf O O Ac O Tl O O Tl O Ac", "tags": "11100011011101111000110011011101001011001111000111100000000100000100000112211211111112122112122122112222121111211122211212222222211211212212112211111111", "positions_angstrom": [[9.477, 3.227, 11.384], [3.463, 1.996, 12.085], [6.64, 2.499, 10.064], [8.991, 2.382, 6.388], [5.299, 9.043, 7.287], [9.316, 6.219, 5.302], [2.914, 1.455, 13.468], [9.187, 1.595, 11.304], [4.609, 7.704, 7.87], [2.35, 4.779, 11.433], [6.491, 2.425, 11.718], [1.759, 9.943, 10.169], [9.418, 9.768, 7.65], [8.522, 8.446, 13.178], [6.948, 5.621, 9.7], [2.916, 6.285, 11.692], [4.385, 5.113, 9.561], [3.86, 3.095, 8.176], [1.38, 1.75, 6.747], [6.755, 5.609, 5.295], [3.321, 3.671, 12.147], [4.924, 7.6, 9.452], [10.026, 8.776, 5.301], [5.055, 3.831, 6.036], [6.457, 3.696, 12.65], [8.829, 1.121, 9.799], [8.08, 2.36, 7.742], [4.203, 6.697, 12.632], [9.893, 4.836, 11.357], [9.34, 6.074, 12.296], [10.437, 7.407, 7.5], [7.791, 1.458, 12.152], [5.292, 5.45, 5.968], [2.692, 6.386, 6.319], [2.529, 0.685, 9.437], [8.342, 5.941, 8.928], [5.479, 6.398, 11.67], [9.57, 5.356, 9.834], [0.071, 2.704, 6.66], [8.96, 0.892, 5.684], [2.045, 4.367, 9.88], [0.433, 9.57, 11.06], [0.866, 4.726, 12.025], [9.825, 7.493, 13.013], [9.948, 10.167, 6.151], [8.339, 5.241, 7.487], [8.464, 3.611, 5.469], [7.496, 1.581, 9.015], [10.26, 7.351, 14.566], [0.486, 8.41, 12.211], [5.067, 1.639, 12.015], [4.161, 2.634, 6.653], [5.199, 0.071, 7.802], [8.218, 5.172, 5.868], [0.951, 0.298, 6.149], [2.693, 2.35, 5.982], [10.4, 7.28, 5.869], [2.547, 5.174, 7.412], [3.906, 0.121, 8.78], [10.044, 8.798, 9.959], [8.208, 7.57, 8.769], [5.4, 6.366, 7.335], [3.919, 6.022, 5.285], [6.625, 0.3, 8.51], [1.715, 1.569, 8.31], [2.808, 1.678, 10.662], [4.995, 1.237, 6.676], [9.597, 8.398, 8.5], [3.162, 4.442, 8.74], [3.12, 7.67, 7.213], [1.366, 6.71, 5.467], [5.486, 6.171, 10.072], [8.278, 3.838, 18.325], [1.758, 10.742, 22.37], [1.759, 7.244, 22.374], [7.816, 1.5, 17.301], [3.941, 5.712, 18.151], [1.756, 3.742, 22.37], [6.403, 10.513, 16.575], [0.235, 7.192, 18.61], [3.844, 2.002, 18.096], [2.822, 7.496, 17.738], [2.843, 3.854, 18.451], [5.129, 7.29, 18.804], [2.884, 10.73, 17.872], [4.163, 5.495, 20.36], [4.946, 8.997, 16.412], [9.412, 5.5, 20.359], [2.909, 8.993, 21.946], [5.41, 10.656, 18.644], [10.249, 10.715, 18.718], [9.416, 8.992, 20.361], [4.059, 5.764, 13.951], [2.905, 1.993, 21.943], [6.684, 1.995, 20.557], [1.028, 7.136, 16.413], [0.323, 10.742, 20.84], [5.574, 7.244, 20.845], [4.047, 9.041, 18.295], [9.368, 8.794, 18.27], [9.409, 1.999, 20.358], [1.438, 5.495, 20.556], [9.449, 10.746, 22.308], [9.447, 3.747, 22.31], [7.99, 9.401, 16.966], [9.451, 7.244, 22.316], [5.292, 1.839, 16.598], [10.48, 8.917, 16.581], [8.918, 9.352, 15.008], [9.297, 5.571, 18.304], [6.688, 5.496, 20.554], [4.969, 5.831, 16.487], [2.425, 5.529, 16.329], [8.194, 7.122, 18.182], [4.159, 1.994, 20.36], [7.01, 7.244, 22.373], [4.2, 10.745, 22.318], [10.342, 0.494, 11.659], [6.732, 3.219, 17.304], [8.155, 1.995, 21.942], [2.33, 8.204, 15.271], [4.2, 7.242, 22.314], [8.159, 8.993, 21.944], [1.443, 8.994, 20.554], [2.905, 5.492, 21.944], [7.007, 3.746, 22.371], [6.69, 8.993, 20.556], [5.57, 3.745, 20.844], [7.009, 10.743, 22.371], [9.552, 2.022, 18.2], [10.049, 10.755, 14.518], [5.571, 10.743, 20.845], [0.233, 3.739, 18.739], [0.189, 2.261, 16.589], [0.32, 3.745, 20.841], [7.081, 10.302, 14.764], [8.157, 5.495, 21.944], [1.434, 1.994, 20.554], [1.426, 3.868, 17.018], [0.322, 7.245, 20.844], [5.328, 3.73, 18.634], [4.088, 7.355, 15.387], [4.165, 9.0, 20.363], [4.197, 3.744, 22.312], [1.698, 10.885, 15.456], [10.381, 5.365, 16.615], [8.89, 3.528, 14.349], [4.453, 8.093, 13.425], [2.837, 2.546, 16.295], [6.394, 9.412, 12.191], [6.887, 3.951, 15.558], [4.753, 3.567, 14.54]]}, "run_times": ["melt and quench of 2 cells with the learned potential PET-MAD, 64 runs (152 atoms): 2,760 to 8,044 s each on 4 vCPUs (AMD EPYC).", "r²SCAN relaxation, 127 runs (152 atoms): 263 to 1,882 s each on 16 vCPUs (AMD EPYC, Intel Xeon).", "HSE06 single point, 4 runs (152 atoms): 665 to 1,235 s each on 16 vCPUs (AMD EPYC, Intel Xeon)."]}